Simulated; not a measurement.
{"material": "amorphous La₁O₀.₉₁N₀.₃₉ on GaN", "family": "amorphous insulators on GaN and silicon carbide", "design": {"channel": "GaN", "host": "La", "guest": null, "share": 0.3, "nitrogen": 0.3}, "what": "one periodic stack of amorphous La₁O₀.₉₁N₀.₃₉ and GaN(0001), with two interfaces", "formula": "Ga120La43H18N139O45", "method": "Quenched from the melt with the learned potential PET-MAD, and partly relaxed in r²SCAN with the channel's inner planes held. The barriers use this stack's line-up, HSE06 edges for the channel, and dielectric-dependent PBE0 edges for the vibrating glass. The channel is two mirrored halves, whose backs are capped with hydrogen and face each other across a gap.", "check_against_measurements": {"summary": "Barriers for holes were compared with 18 photoemission values from three groups, mostly of simple oxides on GaN. A change of insulator within one group's values was 0.63 eV off, against 1.03 eV for predicting no change, but among the metal oxides alone it was hardly better than predicting no change. Barriers for electrons failed the same check (1.6 eV off, no better than no change), and oxynitrides, the interface's own dipole and the other properties are unchecked.", "properties": {"barrier for holes": {"bar": "missed, with an error in a change of 0.63 eV, where 0.5 was allowed and predicting no change gives 1.03", "least_change_taken_as_resolved": "0.65 eV"}}, "failed": {"barrier for electrons": "an error in a change of 1.63 eV, against a bar of 0.50 and 1.60 for predicting no change"}}, "known_limit": "Against 12 measured cases on GaN and SiC, ten of this method's conduction edges were within about 0.8 eV, as often high as low. MgO's was about 3 eV too low, and that of an oxide of Al and Ti 1.5 eV too high. So a change in the barrier for electrons between insulators was no better than predicting none.", "caveats": ["By our own rule, a cell is partly crystallised if its cations' strongest Bragg peak is over half a perfect crystal's. Glassy ones have 0.15 to 0.4 of it, and some lie between.", "The hybrid's gaps of these glasses can miss those of real films by about 2 eV either way. Silica's is 9.9 eV against a measured 8.9 (Afanas'ev and Stesmans, 2000), and MgO's barriers on GaN are 2.3 eV for holes and 0.1 for electrons, against a measured 1.2 and 2.8 (Supardan and colleagues, 2019)."], "against_photoemission": "This very pair wasn't compared. In the check's La₂O₃ on GaN, the barrier for holes is 0.97 eV below one group's measured value. Nitrogen moves the valence edge, and this design may miss by another amount.", "quench_ps": 13.8, "partly_crystallised": false, "strongest_bragg_peak_of_the_cations": 0.293, "barriers_ev": {"electrons": 0.153, "holes": -0.508}, "r2scan_gap_at_one_k_point_ev": 0.288, "largest_force_left_ev_angstrom": 0.35, "structure_from_learned_potential": {"lattice_angstrom": [[9.567, 5.524, 0.0], [-9.567, 5.524, 0.0], [0.0, 0.0, 50.457]], "sites_fractional": [["Ga", 0.0138, 0.505, 0.5576], ["Ga", 0.1712, 0.8336, 0.5486], ["Ga", 0.9984, 0.9891, 0.5579], ["Ga", 0.182, 0.3268, 0.5562], ["Ga", 0.3527, 0.6656, 0.5537], ["Ga", 0.327, 0.1868, 0.5582], ["Ga", 0.4992, 0.5171, 0.5544], ["Ga", 0.6487, 0.814, 0.5552], ["Ga", 0.4929, 0.995, 0.5606], ["Ga", 0.6691, 0.3315, 0.56], ["Ga", 0.8247, 0.6543, 0.5565], ["Ga", 0.8386, 0.1607, 0.5584], ["N", 0.1807, 0.6695, 0.543], ["N", 0.3337, 0.0121, 0.5459], ["N", 0.1552, 0.1535, 0.5414], ["N", 0.3274, 0.4935, 0.5402], ["N", 0.5008, 0.8419, 0.5416], ["N", 0.5057, 0.3425, 0.5454], ["N", 0.6737, 0.6665, 0.5405], ["N", 0.8273, 0.9873, 0.5456], ["N", 0.6672, 0.1628, 0.5466], ["N", 0.8389, 0.4945, 0.545], ["N", 0.9961, 0.8215, 0.5438], ["N", 0.0084, 0.3319, 0.5462], ["Ga", 0.168, 0.6646, 0.5037], ["Ga", 0.3368, 0.0047, 0.5049], ["Ga", 0.1654, 0.165, 0.5039], ["Ga", 0.3322, 0.4985, 0.5028], ["Ga", 0.5007, 0.8356, 0.5038], ["Ga", 0.5018, 0.335, 0.5057], ["Ga", 0.6677, 0.6669, 0.5032], ["Ga", 0.8324, 0.9983, 0.5057], ["Ga", 0.667, 0.1661, 0.5065], ["Ga", 0.8333, 0.4986, 0.5056], ["Ga", 0.997, 0.8322, 0.5042], ["Ga", 0.0014, 0.3326, 0.5059], ["N", 0.0, 0.5, 0.4919], ["N", 0.1667, 0.8333, 0.4919], ["N", 0.0, 0.0, 0.4919], ["N", 0.1667, 0.3333, 0.4919], ["N", 0.3333, 0.6667, 0.4919], ["N", 0.3333, 0.1667, 0.4919], ["N", 0.5, 0.5, 0.4919], ["N", 0.6667, 0.8333, 0.4919], ["N", 0.5, 0.0, 0.4919], ["N", 0.6667, 0.3333, 0.4919], ["N", 0.8333, 0.6667, 0.4919], ["N", 0.8333, 0.1667, 0.4919], ["Ga", 0.0, 0.5, 0.4531], ["Ga", 0.1667, 0.8333, 0.4531], ["Ga", 0.0, 0.0, 0.4531], ["Ga", 0.1667, 0.3333, 0.4531], ["Ga", 0.3333, 0.6667, 0.4531], ["Ga", 0.3333, 0.1667, 0.4531], ["Ga", 0.5, 0.5, 0.4531], ["Ga", 0.6667, 0.8333, 0.4531], ["Ga", 0.5, 0.0, 0.4531], ["Ga", 0.6667, 0.3333, 0.4531], ["Ga", 0.8333, 0.6667, 0.4531], ["Ga", 0.8333, 0.1667, 0.4531], ["N", 0.1667, 0.6667, 0.4404], ["N", 0.3333, 1.0, 0.4404], ["N", 0.1667, 0.1667, 0.4404], ["N", 0.3333, 0.5, 0.4404], ["N", 0.5, 0.8333, 0.4404], ["N", 0.5, 0.3333, 0.4404], ["N", 0.6667, 0.6667, 0.4404], ["N", 0.8333, 1.0, 0.4404], ["N", 0.6667, 0.1667, 0.4404], ["N", 0.8333, 0.5, 0.4404], ["N", 0.0, 0.8333, 0.4404], ["N", 1.0, 0.3333, 0.4404], ["Ga", 0.1667, 0.6667, 0.4016], ["Ga", 0.3333, 1.0, 0.4016], ["Ga", 0.1667, 0.1667, 0.4016], ["Ga", 0.3333, 0.5, 0.4016], ["Ga", 0.5, 0.8333, 0.4016], ["Ga", 0.5, 0.3333, 0.4016], ["Ga", 0.6667, 0.6667, 0.4016], ["Ga", 0.8333, 1.0, 0.4016], ["Ga", 0.6667, 0.1667, 0.4016], ["Ga", 0.8333, 0.5, 0.4016], ["Ga", 0.0, 0.8333, 0.4016], ["Ga", 1.0, 0.3333, 0.4016], ["N", 0.0, 0.5, 0.389], ["N", 0.1667, 0.8333, 0.389], ["N", 0.0, 0.0, 0.389], ["N", 0.1667, 0.3333, 0.389], ["N", 0.3333, 0.6667, 0.389], ["N", 0.3333, 0.1667, 0.389], ["N", 0.5, 0.5, 0.389], ["N", 0.6667, 0.8333, 0.389], ["N", 0.5, 0.0, 0.389], ["N", 0.6667, 0.3333, 0.389], ["N", 0.8333, 0.6667, 0.389], ["N", 0.8333, 0.1667, 0.389], ["Ga", 0.0, 0.5, 0.3502], ["Ga", 0.1667, 0.8333, 0.3502], ["Ga", 0.0, 0.0, 0.3502], ["Ga", 0.1667, 0.3333, 0.3502], ["Ga", 0.3333, 0.6667, 0.3502], ["Ga", 0.3333, 0.1667, 0.3502], ["Ga", 0.5, 0.5, 0.3502], ["Ga", 0.6667, 0.8333, 0.3502], ["Ga", 0.5, 0.0, 0.3502], ["Ga", 0.6667, 0.3333, 0.3502], ["Ga", 0.8333, 0.6667, 0.3502], ["Ga", 0.8333, 0.1667, 0.3502], ["N", 0.1667, 0.6667, 0.3375], ["N", 0.3333, 1.0, 0.3375], ["N", 0.1667, 0.1667, 0.3375], ["N", 0.3333, 0.5, 0.3375], ["N", 0.5, 0.8333, 0.3375], ["N", 0.5, 0.3333, 0.3375], ["N", 0.6667, 0.6667, 0.3375], ["N", 0.8333, 1.0, 0.3375], ["N", 0.6667, 0.1667, 0.3375], ["N", 0.8333, 0.5, 0.3375], ["N", 0.0, 0.8333, 0.3375], ["N", 1.0, 0.3333, 0.3375], ["H", 0.3333, 1.0, 0.3173], ["H", 0.1667, 0.1667, 0.3173], ["H", 0.3333, 0.5, 0.3173], ["H", 0.5, 0.8333, 0.3173], ["H", 0.6667, 0.6667, 0.3173], ["H", 0.6667, 0.1667, 0.3173], ["H", 0.8333, 0.5, 0.3173], ["H", 0.0, 0.8333, 0.3173], ["H", 1.0, 0.3333, 0.3173], ["Ga", 0.9971, 0.5022, 0.0008], ["Ga", 0.1654, 0.8285, 0.0012], ["Ga", 0.9822, 0.9802, 0.0042], ["Ga", 0.1663, 0.3317, 0.9982], ["Ga", 0.332, 0.6672, 0.9989], ["Ga", 0.322, 0.1576, 0.9992], ["Ga", 0.501, 0.5121, 0.0001], ["Ga", 0.6911, 0.8373, 0.0022], ["Ga", 0.5081, 0.0018, 0.997], ["Ga", 0.6651, 0.3461, 0.9989], ["Ga", 0.8345, 0.6863, 0.0018], ["Ga", 0.8396, 0.1684, 0.9986], ["N", 0.1685, 0.6652, 0.0131], ["N", 0.3382, 0.9984, 0.0108], ["N", 0.1559, 0.1589, 0.0113], ["N", 0.329, 0.4993, 0.0118], ["N", 0.5098, 0.8336, 0.0097], ["N", 0.4899, 0.333, 0.0104], ["N", 0.6639, 0.6641, 0.0157], ["N", 0.8339, 0.0093, 0.0159], ["N", 0.6706, 0.1751, 0.0095], ["N", 0.8317, 0.5104, 0.012], ["N", 0.0072, 0.8322, 0.0162], ["N", 0.002, 0.3355, 0.0117], ["Ga", 0.1671, 0.6662, 0.0518], ["Ga", 0.3344, 0.9999, 0.0509], ["Ga", 0.1656, 0.1665, 0.0513], ["Ga", 0.3325, 0.4999, 0.0511], ["Ga", 0.5012, 0.8334, 0.0507], ["Ga", 0.4988, 0.3336, 0.0508], ["Ga", 0.666, 0.6657, 0.0533], ["Ga", 0.8331, 0.0018, 0.0535], ["Ga", 0.6676, 0.1678, 0.0504], ["Ga", 0.8332, 0.5015, 0.0514], ["Ga", 0.0011, 0.8326, 0.0537], ["Ga", 0.0004, 0.3331, 0.051], ["N", 0.0, 0.5, 0.0642], ["N", 0.1667, 0.8333, 0.0642], ["N", 0.0, 0.0, 0.0642], ["N", 0.1667, 0.3333, 0.0642], ["N", 0.3333, 0.6667, 0.0642], ["N", 0.3333, 0.1667, 0.0642], ["N", 0.5, 0.5, 0.0642], ["N", 0.6667, 0.8333, 0.0642], ["N", 0.5, 0.0, 0.0642], ["N", 0.6667, 0.3333, 0.0642], ["N", 0.8333, 0.6667, 0.0642], ["N", 0.8333, 0.1667, 0.0642], ["Ga", 0.0, 0.5, 0.1029], ["Ga", 0.1667, 0.8333, 0.1029], ["Ga", 0.0, 0.0, 0.1029], ["Ga", 0.1667, 0.3333, 0.1029], ["Ga", 0.3333, 0.6667, 0.1029], ["Ga", 0.3333, 0.1667, 0.1029], ["Ga", 0.5, 0.5, 0.1029], ["Ga", 0.6667, 0.8333, 0.1029], ["Ga", 0.5, 0.0, 0.1029], ["Ga", 0.6667, 0.3333, 0.1029], ["Ga", 0.8333, 0.6667, 0.1029], ["Ga", 0.8333, 0.1667, 0.1029], ["N", 0.1667, 0.6667, 0.1156], ["N", 0.3333, 1.0, 0.1156], ["N", 0.1667, 0.1667, 0.1156], ["N", 0.3333, 0.5, 0.1156], ["N", 0.5, 0.8333, 0.1156], ["N", 0.5, 0.3333, 0.1156], ["N", 0.6667, 0.6667, 0.1156], ["N", 0.8333, 1.0, 0.1156], ["N", 0.6667, 0.1667, 0.1156], ["N", 0.8333, 0.5, 0.1156], ["N", 0.0, 0.8333, 0.1156], ["N", 1.0, 0.3333, 0.1156], ["Ga", 0.1667, 0.6667, 0.1544], ["Ga", 0.3333, 1.0, 0.1544], ["Ga", 0.1667, 0.1667, 0.1544], ["Ga", 0.3333, 0.5, 0.1544], ["Ga", 0.5, 0.8333, 0.1544], ["Ga", 0.5, 0.3333, 0.1544], ["Ga", 0.6667, 0.6667, 0.1544], ["Ga", 0.8333, 1.0, 0.1544], ["Ga", 0.6667, 0.1667, 0.1544], ["Ga", 0.8333, 0.5, 0.1544], ["Ga", 0.0, 0.8333, 0.1544], ["Ga", 1.0, 0.3333, 0.1544], ["N", 0.0, 0.5, 0.1671], ["N", 0.1667, 0.8333, 0.1671], ["N", 0.0, 0.0, 0.1671], ["N", 0.1667, 0.3333, 0.1671], ["N", 0.3333, 0.6667, 0.1671], ["N", 0.3333, 0.1667, 0.1671], ["N", 0.5, 0.5, 0.1671], ["N", 0.6667, 0.8333, 0.1671], ["N", 0.5, 0.0, 0.1671], ["N", 0.6667, 0.3333, 0.1671], ["N", 0.8333, 0.6667, 0.1671], ["N", 0.8333, 0.1667, 0.1671], ["Ga", 0.0, 0.5, 0.2059], ["Ga", 0.1667, 0.8333, 0.2059], ["Ga", 0.0, 0.0, 0.2059], ["Ga", 0.1667, 0.3333, 0.2059], ["Ga", 0.3333, 0.6667, 0.2059], ["Ga", 0.3333, 0.1667, 0.2059], ["Ga", 0.5, 0.5, 0.2059], ["Ga", 0.6667, 0.8333, 0.2059], ["Ga", 0.5, 0.0, 0.2059], ["Ga", 0.6667, 0.3333, 0.2059], ["Ga", 0.8333, 0.6667, 0.2059], ["Ga", 0.8333, 0.1667, 0.2059], ["N", 0.1667, 0.6667, 0.2186], ["N", 0.3333, 1.0, 0.2186], ["N", 0.1667, 0.1667, 0.2186], ["N", 0.3333, 0.5, 0.2186], ["N", 0.5, 0.8333, 0.2186], ["N", 0.5, 0.3333, 0.2186], ["N", 0.6667, 0.6667, 0.2186], ["N", 0.8333, 1.0, 0.2186], ["N", 0.6667, 0.1667, 0.2186], ["N", 0.8333, 0.5, 0.2186], ["N", 0.0, 0.8333, 0.2186], ["N", 1.0, 0.3333, 0.2186], ["H", 0.3333, 1.0, 0.2388], ["H", 0.1667, 0.1667, 0.2388], ["H", 0.3333, 0.5, 0.2388], ["H", 0.5, 0.8333, 0.2388], ["H", 0.6667, 0.6667, 0.2388], ["H", 0.6667, 0.1667, 0.2388], ["H", 0.8333, 0.5, 0.2388], ["H", 0.0, 0.8333, 0.2388], ["H", 1.0, 0.3333, 0.2388], ["La", 0.6676, 0.9507, 0.6785], ["La", 0.6447, 0.5063, 0.8262], ["La", 0.65, 0.0879, 0.74], ["O", 0.9185, 0.4666, 0.9148], ["La", 0.5503, 0.2584, 0.8781], ["O", 0.2378, 0.7541, 0.6438], ["O", 0.8553, 0.2357, 0.7674], ["O", 0.0166, 0.3438, 0.8315], ["N", 0.0188, 0.9749, 0.5953], ["La", 0.9347, 0.6613, 0.9413], ["N", 0.3966, 0.4072, 0.834], ["O", 0.1878, 0.4784, 0.8919], ["N", 0.5007, 0.6574, 0.581], ["O", 0.7919, 0.492, 0.7313], ["La", 0.3187, 0.1767, 0.8161], ["La", 0.1472, 0.492, 0.9379], ["O", 0.5777, 0.1114, 0.6623], ["La", 0.1794, 0.9034, 0.6181], ["O", 0.7171, 0.8982, 0.7549], ["O", 0.4513, 0.9237, 0.7649], ["N", 0.4565, 0.9543, 0.5975], ["La", 0.2838, 0.3799, 0.7291], ["O", 0.2468, 0.9493, 0.7953], ["La", 0.7849, 0.7195, 0.738], ["La", 0.8882, 0.8363, 0.8784], ["O", 0.1321, 0.8055, 0.9649], ["O", 0.982, 0.4982, 0.9645], ["O", 0.9045, 0.9558, 0.7998], ["O", 0.0242, 0.4954, 0.7007], ["La", 0.5893, 0.3879, 0.7544], ["O", 0.8769, 0.3532, 0.65], ["La", 0.2772, 0.9661, 0.7438], ["La", 0.4046, 0.7393, 0.6165], ["O", 0.4979, 0.4356, 0.8981], ["O", 0.0848, 0.1664, 0.7167], ["La", 0.9432, 0.3802, 0.8766], ["La", 0.0708, 0.1759, 0.6153], ["O", 0.946, 0.5343, 0.7899], ["O", 0.2879, 0.4845, 0.6887], ["N", 0.0854, 0.8201, 0.9046], ["O", 0.3304, 0.6759, 0.961], ["La", 0.968, 0.0835, 0.759], ["La", 0.6679, 0.145, 0.6178], ["N", 0.7233, 0.646, 0.7882], ["La", 0.4481, 0.9468, 0.8101], ["O", 0.1775, 0.3228, 0.9601], ["La", 0.027, 0.0699, 0.9472], ["La", 0.3026, 0.9654, 0.9372], ["La", 0.2389, 0.4706, 0.8055], ["O", 0.4912, 0.1848, 0.9207], ["O", 0.5418, 0.391, 0.6592], ["La", 0.4238, 0.5571, 0.8734], ["La", 0.799, 0.8168, 0.6174], ["O", 0.863, 0.1533, 0.5953], ["La", 0.9896, 0.4666, 0.7475], ["La", 0.723, 0.2332, 0.9401], ["N", 0.9549, 0.7686, 0.641], ["La", 0.2008, 0.8509, 0.8633], ["N", 0.0505, 0.9189, 0.919], ["La", 0.0153, 0.2818, 0.6816], ["La", 0.2388, 0.6994, 0.6863], ["O", 0.1599, 0.2224, 0.7935], ["La", 0.5399, 0.5878, 0.6799], ["La", 0.4603, 0.726, 0.7458], ["O", 0.8743, 0.0362, 0.8752], ["O", 0.6598, 0.3757, 0.9621], ["La", 0.0085, 0.9193, 0.678], ["N", 0.0579, 0.9268, 0.8452], ["N", 0.532, 0.5451, 0.7302], ["O", 0.279, 0.1305, 0.9619], ["O", 0.209, 0.9093, 0.6993], ["N", 0.8441, 0.8435, 0.9742], ["N", 0.4213, 0.036, 0.8556], ["La", 0.5183, 0.4155, 0.6112], ["O", 0.4093, 0.7224, 0.8174], ["O", 0.7112, 0.0434, 0.8262], ["La", 0.9935, 0.7951, 0.7979], ["O", 0.0607, 0.5636, 0.5924], ["O", 0.7688, 0.6258, 0.5929], ["N", 0.468, 0.8392, 0.7078], ["O", 0.5564, 0.2754, 0.7995], ["La", 0.5558, 0.787, 0.947], ["La", 0.8121, 0.3142, 0.809], ["N", 0.8018, 0.19, 0.7041], ["N", 0.2306, 0.5122, 0.7585], ["O", 0.9258, 0.0633, 0.6556], ["O", 0.0226, 0.8892, 0.7544], ["O", 0.5204, 0.9934, 0.9593], ["N", 0.2901, 0.2964, 0.5876], ["O", 0.8565, 0.1449, 0.9614], ["O", 0.7721, 0.7951, 0.6957], ["O", 0.5246, 0.5701, 0.9639], ["O", 0.2136, 0.0719, 0.648], ["La", 0.9797, 0.1105, 0.8331], ["O", 0.6759, 0.7144, 0.8498], ["La", 0.402, 0.1332, 0.6785], ["La", 0.6392, 0.9768, 0.8719], ["La", 0.8976, 0.5341, 0.6204], ["N", 0.4736, 0.1769, 0.7277], ["N", 0.5819, 0.7618, 0.6463], ["O", 0.7212, 0.1892, 0.8926], ["La", 0.7645, 0.3643, 0.6872], ["La", 0.6657, 0.8098, 0.8042], ["La", 0.4507, 0.3577, 0.9423], ["N", 0.6609, 0.3316, 0.5983], ["O", 0.5406, 0.7836, 0.9022], ["O", 0.767, 0.4008, 0.8509]]}, "structure_after_r2scan": {"lattice_angstrom": [[9.567, 5.524, 0.0], [-9.567, 5.524, 0.0], [0.0, 0.0, 50.457]], "sites_fractional": [["Ga", 0.0118, 0.5016, 0.5573], ["Ga", 0.1729, 0.8369, 0.5491], ["Ga", 0.9993, 0.9945, 0.5586], ["Ga", 0.1823, 0.3292, 0.5561], ["Ga", 0.3511, 0.6664, 0.5535], ["Ga", 0.3287, 0.1914, 0.5586], ["Ga", 0.4978, 0.5175, 0.5545], ["Ga", 0.6477, 0.8144, 0.5557], ["Ga", 0.496, 0.0, 0.5607], ["Ga", 0.6689, 0.3364, 0.5602], ["Ga", 0.8282, 0.6592, 0.5569], ["Ga", 0.8364, 0.1624, 0.5586], ["N", 0.1789, 0.6708, 0.5433], ["N", 0.3352, 0.0145, 0.5458], ["N", 0.1567, 0.1561, 0.5415], ["N", 0.3276, 0.4958, 0.5399], ["N", 0.5004, 0.843, 0.5418], ["N", 0.5056, 0.3448, 0.5449], ["N", 0.6742, 0.6674, 0.5409], ["N", 0.8265, 0.9892, 0.5458], ["N", 0.6682, 0.1674, 0.5463], ["N", 0.8402, 0.4981, 0.5449], ["N", 0.9985, 0.8266, 0.5442], ["N", 0.0076, 0.3308, 0.5455], ["Ga", 0.1679, 0.6651, 0.504], ["Ga", 0.3372, 0.0055, 0.5053], ["Ga", 0.1654, 0.165, 0.5042], ["Ga", 0.3322, 0.4986, 0.5027], ["Ga", 0.5009, 0.8359, 0.5041], ["Ga", 0.5017, 0.3352, 0.5058], ["Ga", 0.6679, 0.667, 0.5035], ["Ga", 0.8322, 0.9984, 0.5061], ["Ga", 0.6671, 0.1669, 0.5067], ["Ga", 0.8333, 0.499, 0.5058], ["Ga", 0.9972, 0.8327, 0.5046], ["Ga", 0.0013, 0.3321, 0.5059], ["N", 0.0, 0.5, 0.4919], ["N", 0.1667, 0.8333, 0.4919], ["N", 0.0, 0.0, 0.4919], ["N", 0.1667, 0.3333, 0.4919], ["N", 0.3333, 0.6667, 0.4919], ["N", 0.3333, 0.1667, 0.4919], ["N", 0.5, 0.5, 0.4919], ["N", 0.6667, 0.8333, 0.4919], ["N", 0.5, 0.0, 0.4919], ["N", 0.6667, 0.3333, 0.4919], ["N", 0.8333, 0.6667, 0.4919], ["N", 0.8333, 0.1667, 0.4919], ["Ga", 0.0, 0.5, 0.4531], ["Ga", 0.1667, 0.8333, 0.4531], ["Ga", 0.0, 0.0, 0.4531], ["Ga", 0.1667, 0.3333, 0.4531], ["Ga", 0.3333, 0.6667, 0.4531], ["Ga", 0.3333, 0.1667, 0.4531], ["Ga", 0.5, 0.5, 0.4531], ["Ga", 0.6667, 0.8333, 0.4531], ["Ga", 0.5, 0.0, 0.4531], ["Ga", 0.6667, 0.3333, 0.4531], ["Ga", 0.8333, 0.6667, 0.4531], ["Ga", 0.8333, 0.1667, 0.4531], ["N", 0.1667, 0.6667, 0.4404], ["N", 0.3333, 1.0, 0.4404], ["N", 0.1667, 0.1667, 0.4404], ["N", 0.3333, 0.5, 0.4404], ["N", 0.5, 0.8333, 0.4404], ["N", 0.5, 0.3333, 0.4404], ["N", 0.6667, 0.6667, 0.4404], ["N", 0.8333, 1.0, 0.4404], ["N", 0.6667, 0.1667, 0.4404], ["N", 0.8333, 0.5, 0.4404], ["N", 0.0, 0.8333, 0.4404], ["N", 1.0, 0.3333, 0.4404], ["Ga", 0.1667, 0.6667, 0.4016], ["Ga", 0.3333, 1.0, 0.4016], ["Ga", 0.1667, 0.1667, 0.4016], ["Ga", 0.3333, 0.5, 0.4016], ["Ga", 0.5, 0.8333, 0.4016], ["Ga", 0.5, 0.3333, 0.4016], ["Ga", 0.6667, 0.6667, 0.4016], ["Ga", 0.8333, 1.0, 0.4016], ["Ga", 0.6667, 0.1667, 0.4016], ["Ga", 0.8333, 0.5, 0.4016], ["Ga", 0.0, 0.8333, 0.4016], ["Ga", 1.0, 0.3333, 0.4016], ["N", 0.0, 0.5, 0.389], ["N", 0.1667, 0.8333, 0.389], ["N", 0.0, 0.0, 0.389], ["N", 0.1667, 0.3333, 0.389], ["N", 0.3333, 0.6667, 0.389], ["N", 0.3333, 0.1667, 0.389], ["N", 0.5, 0.5, 0.389], ["N", 0.6667, 0.8333, 0.389], ["N", 0.5, 0.0, 0.389], ["N", 0.6667, 0.3333, 0.389], ["N", 0.8333, 0.6667, 0.389], ["N", 0.8333, 0.1667, 0.389], ["Ga", 0.0, 0.5, 0.3502], ["Ga", 0.1667, 0.8333, 0.3502], ["Ga", 0.0, 0.0, 0.3502], ["Ga", 0.1667, 0.3333, 0.3502], ["Ga", 0.3333, 0.6667, 0.3502], ["Ga", 0.3333, 0.1667, 0.3502], ["Ga", 0.5, 0.5, 0.3502], ["Ga", 0.6667, 0.8333, 0.3502], ["Ga", 0.5, 0.0, 0.3502], ["Ga", 0.6667, 0.3333, 0.3502], ["Ga", 0.8333, 0.6667, 0.3502], ["Ga", 0.8333, 0.1667, 0.3502], ["N", 0.1667, 0.6667, 0.3375], ["N", 0.3333, 1.0, 0.3375], ["N", 0.1667, 0.1667, 0.3375], ["N", 0.3333, 0.5, 0.3375], ["N", 0.5, 0.8333, 0.3375], ["N", 0.5, 0.3333, 0.3375], ["N", 0.6667, 0.6667, 0.3375], ["N", 0.8333, 1.0, 0.3375], ["N", 0.6667, 0.1667, 0.3375], ["N", 0.8333, 0.5, 0.3375], ["N", 0.0, 0.8333, 0.3375], ["N", 1.0, 0.3333, 0.3375], ["H", 0.3333, 1.0, 0.3173], ["H", 0.1667, 0.1667, 0.3173], ["H", 0.3333, 0.5, 0.3173], ["H", 0.5, 0.8333, 0.3173], ["H", 0.6667, 0.6667, 0.3173], ["H", 0.6667, 0.1667, 0.3173], ["H", 0.8333, 0.5, 0.3173], ["H", 0.0, 0.8333, 0.3173], ["H", 1.0, 0.3333, 0.3173], ["Ga", 0.9962, 0.4994, 0.0015], ["Ga", 0.1631, 0.8258, 0.0015], ["Ga", 0.9827, 0.9815, 0.0029], ["Ga", 0.1639, 0.326, 0.9977], ["Ga", 0.3291, 0.6629, 0.9993], ["Ga", 0.32, 0.1539, 0.9987], ["Ga", 0.4994, 0.5082, 0.9996], ["Ga", 0.6913, 0.8368, 0.0019], ["Ga", 0.5062, 0.9986, 0.9972], ["Ga", 0.6638, 0.3427, 0.9982], ["Ga", 0.8333, 0.6854, 0.0014], ["Ga", 0.8378, 0.1666, 0.9976], ["N", 0.1672, 0.663, 0.0137], ["N", 0.3367, 0.9955, 0.0113], ["N", 0.1563, 0.1567, 0.0118], ["N", 0.3275, 0.4954, 0.0119], ["N", 0.5084, 0.8307, 0.0101], ["N", 0.4892, 0.3303, 0.0105], ["N", 0.6623, 0.6624, 0.0153], ["N", 0.8342, 0.0093, 0.0156], ["N", 0.6693, 0.1727, 0.0098], ["N", 0.8298, 0.5081, 0.0121], ["N", 0.0052, 0.8321, 0.0159], ["N", 0.0007, 0.332, 0.0119], ["Ga", 0.1669, 0.6661, 0.0519], ["Ga", 0.3343, 0.9997, 0.0507], ["Ga", 0.1653, 0.166, 0.051], ["Ga", 0.3321, 0.4991, 0.0508], ["Ga", 0.5013, 0.8331, 0.0503], ["Ga", 0.4984, 0.3331, 0.0503], ["Ga", 0.6659, 0.6656, 0.0529], ["Ga", 0.8333, 0.0021, 0.053], ["Ga", 0.6676, 0.1676, 0.0499], ["Ga", 0.8325, 0.5014, 0.0511], ["Ga", 0.0008, 0.8329, 0.0533], ["Ga", 0.0002, 0.3322, 0.0507], ["N", 0.0, 0.5, 0.0642], ["N", 0.1667, 0.8333, 0.0642], ["N", 0.0, 0.0, 0.0642], ["N", 0.1667, 0.3333, 0.0642], ["N", 0.3333, 0.6667, 0.0642], ["N", 0.3333, 0.1667, 0.0642], ["N", 0.5, 0.5, 0.0642], ["N", 0.6667, 0.8333, 0.0642], ["N", 0.5, 0.0, 0.0642], ["N", 0.6667, 0.3333, 0.0642], ["N", 0.8333, 0.6667, 0.0642], ["N", 0.8333, 0.1667, 0.0642], ["Ga", 0.0, 0.5, 0.1029], ["Ga", 0.1667, 0.8333, 0.1029], ["Ga", 0.0, 0.0, 0.1029], ["Ga", 0.1667, 0.3333, 0.1029], ["Ga", 0.3333, 0.6667, 0.1029], ["Ga", 0.3333, 0.1667, 0.1029], ["Ga", 0.5, 0.5, 0.1029], ["Ga", 0.6667, 0.8333, 0.1029], ["Ga", 0.5, 0.0, 0.1029], ["Ga", 0.6667, 0.3333, 0.1029], ["Ga", 0.8333, 0.6667, 0.1029], ["Ga", 0.8333, 0.1667, 0.1029], ["N", 0.1667, 0.6667, 0.1156], ["N", 0.3333, 1.0, 0.1156], ["N", 0.1667, 0.1667, 0.1156], ["N", 0.3333, 0.5, 0.1156], ["N", 0.5, 0.8333, 0.1156], ["N", 0.5, 0.3333, 0.1156], ["N", 0.6667, 0.6667, 0.1156], ["N", 0.8333, 1.0, 0.1156], ["N", 0.6667, 0.1667, 0.1156], ["N", 0.8333, 0.5, 0.1156], ["N", 0.0, 0.8333, 0.1156], ["N", 1.0, 0.3333, 0.1156], ["Ga", 0.1667, 0.6667, 0.1544], ["Ga", 0.3333, 1.0, 0.1544], ["Ga", 0.1667, 0.1667, 0.1544], ["Ga", 0.3333, 0.5, 0.1544], ["Ga", 0.5, 0.8333, 0.1544], ["Ga", 0.5, 0.3333, 0.1544], ["Ga", 0.6667, 0.6667, 0.1544], ["Ga", 0.8333, 1.0, 0.1544], ["Ga", 0.6667, 0.1667, 0.1544], ["Ga", 0.8333, 0.5, 0.1544], ["Ga", 0.0, 0.8333, 0.1544], ["Ga", 1.0, 0.3333, 0.1544], ["N", 0.0, 0.5, 0.1671], ["N", 0.1667, 0.8333, 0.1671], ["N", 0.0, 0.0, 0.1671], ["N", 0.1667, 0.3333, 0.1671], ["N", 0.3333, 0.6667, 0.1671], ["N", 0.3333, 0.1667, 0.1671], ["N", 0.5, 0.5, 0.1671], ["N", 0.6667, 0.8333, 0.1671], ["N", 0.5, 0.0, 0.1671], ["N", 0.6667, 0.3333, 0.1671], ["N", 0.8333, 0.6667, 0.1671], ["N", 0.8333, 0.1667, 0.1671], ["Ga", 0.0, 0.5, 0.2059], ["Ga", 0.1667, 0.8333, 0.2059], ["Ga", 0.0, 0.0, 0.2059], ["Ga", 0.1667, 0.3333, 0.2059], ["Ga", 0.3333, 0.6667, 0.2059], ["Ga", 0.3333, 0.1667, 0.2059], ["Ga", 0.5, 0.5, 0.2059], ["Ga", 0.6667, 0.8333, 0.2059], ["Ga", 0.5, 0.0, 0.2059], ["Ga", 0.6667, 0.3333, 0.2059], ["Ga", 0.8333, 0.6667, 0.2059], ["Ga", 0.8333, 0.1667, 0.2059], ["N", 0.1667, 0.6667, 0.2186], ["N", 0.3333, 1.0, 0.2186], ["N", 0.1667, 0.1667, 0.2186], ["N", 0.3333, 0.5, 0.2186], ["N", 0.5, 0.8333, 0.2186], ["N", 0.5, 0.3333, 0.2186], ["N", 0.6667, 0.6667, 0.2186], ["N", 0.8333, 1.0, 0.2186], ["N", 0.6667, 0.1667, 0.2186], ["N", 0.8333, 0.5, 0.2186], ["N", 0.0, 0.8333, 0.2186], ["N", 1.0, 0.3333, 0.2186], ["H", 0.3333, 1.0, 0.2388], ["H", 0.1667, 0.1667, 0.2388], ["H", 0.3333, 0.5, 0.2388], ["H", 0.5, 0.8333, 0.2388], ["H", 0.6667, 0.6667, 0.2388], ["H", 0.6667, 0.1667, 0.2388], ["H", 0.8333, 0.5, 0.2388], ["H", 0.0, 0.8333, 0.2388], ["H", 1.0, 0.3333, 0.2388], ["La", 0.6446, 0.9576, 0.6772], ["La", 0.6189, 0.5173, 0.8271], ["La", 0.6354, 0.0904, 0.7395], ["O", 0.902, 0.4527, 0.9169], ["La", 0.5414, 0.2495, 0.8762], ["O", 0.204, 0.7401, 0.6392], ["O", 0.8194, 0.2287, 0.7688], ["O", 0.9874, 0.328, 0.8322], ["N", 0.0186, 0.991, 0.596], ["La", 0.9227, 0.6462, 0.9429], ["N", 0.3624, 0.4148, 0.8318], ["O", 0.1566, 0.4459, 0.8937], ["N", 0.5007, 0.6585, 0.5814], ["O", 0.7765, 0.5196, 0.7298], ["La", 0.3031, 0.2004, 0.8103], ["La", 0.1347, 0.4762, 0.9384], ["O", 0.5573, 0.1273, 0.6633], ["La", 0.177, 0.9335, 0.6206], ["O", 0.6964, 0.9113, 0.7561], ["O", 0.4196, 0.9446, 0.7621], ["N", 0.465, 0.9674, 0.5977], ["La", 0.2657, 0.3645, 0.7311], ["O", 0.2206, 0.9578, 0.7974], ["La", 0.7633, 0.741, 0.7362], ["La", 0.8302, 0.7865, 0.8806], ["O", 0.1267, 0.7977, 0.966], ["O", 0.9754, 0.4875, 0.9657], ["O", 0.9135, 0.9856, 0.801], ["O", 0.0147, 0.5317, 0.6984], ["La", 0.58, 0.4145, 0.7552], ["O", 0.8656, 0.371, 0.6496], ["La", 0.2511, 0.996, 0.7442], ["La", 0.3977, 0.7487, 0.6153], ["O", 0.4814, 0.4233, 0.8977], ["O", 0.0558, 0.1629, 0.7153], ["La", 0.9435, 0.4184, 0.8744], ["La", 0.0696, 0.1943, 0.6161], ["O", 0.9205, 0.5206, 0.7889], ["O", 0.2605, 0.4523, 0.6878], ["N", 0.0624, 0.7849, 0.908], ["O", 0.3199, 0.6646, 0.9621], ["La", 0.9545, 0.0969, 0.7599], ["La", 0.6712, 0.1666, 0.6194], ["N", 0.7152, 0.6593, 0.7905], ["La", 0.4, 0.9249, 0.8089], ["O", 0.1694, 0.3106, 0.9605], ["La", 0.0066, 0.0465, 0.942], ["La", 0.2971, 0.9517, 0.9378], ["La", 0.2113, 0.48, 0.8025], ["O", 0.4826, 0.1724, 0.92], ["O", 0.5405, 0.4184, 0.66], ["La", 0.3858, 0.5355, 0.8742], ["La", 0.7988, 0.8285, 0.6191], ["O", 0.8561, 0.161, 0.5953], ["La", 0.9573, 0.4612, 0.7452], ["La", 0.7195, 0.2293, 0.937], ["N", 0.9606, 0.7981, 0.6433], ["La", 0.1825, 0.8935, 0.866], ["N", 0.0426, 0.8939, 0.9178], ["La", 0.0025, 0.3041, 0.6825], ["La", 0.2141, 0.7338, 0.6846], ["O", 0.1906, 0.2532, 0.7793], ["La", 0.5034, 0.6015, 0.6816], ["La", 0.4169, 0.7222, 0.7465], ["O", 0.8388, 0.9943, 0.8828], ["O", 0.655, 0.3669, 0.9618], ["La", 0.0001, 0.9563, 0.6802], ["N", 0.9824, 0.8757, 0.8473], ["N", 0.5085, 0.5647, 0.732], ["O", 0.2769, 0.1216, 0.9622], ["O", 0.204, 0.9392, 0.6984], ["N", 0.8432, 0.8457, 0.9741], ["N", 0.4265, 0.0219, 0.8558], ["La", 0.5237, 0.4343, 0.6122], ["O", 0.4033, 0.7204, 0.8007], ["O", 0.7073, 0.028, 0.8307], ["La", 0.9674, 0.7906, 0.7987], ["O", 0.0607, 0.541, 0.5922], ["O", 0.7908, 0.6466, 0.5937], ["N", 0.4465, 0.8165, 0.7035], ["O", 0.5415, 0.299, 0.8003], ["La", 0.543, 0.7754, 0.9468], ["La", 0.7899, 0.3145, 0.8095], ["N", 0.7974, 0.2403, 0.7085], ["N", 0.1941, 0.5079, 0.7555], ["O", 0.9159, 0.0871, 0.6552], ["O", 0.9975, 0.8987, 0.7536], ["O", 0.5115, 0.9838, 0.9601], ["N", 0.2937, 0.3046, 0.587], ["O", 0.8466, 0.1389, 0.9609], ["O", 0.7601, 0.8246, 0.6954], ["O", 0.521, 0.5593, 0.9638], ["O", 0.2054, 0.1081, 0.6482], ["La", 0.9452, 0.0924, 0.8413], ["O", 0.6248, 0.7093, 0.8528], ["La", 0.3938, 0.1746, 0.6792], ["La", 0.6067, 0.9587, 0.8726], ["La", 0.9285, 0.5649, 0.6218], ["N", 0.43, 0.2144, 0.7287], ["N", 0.5725, 0.779, 0.6455], ["O", 0.7165, 0.1937, 0.8897], ["La", 0.7562, 0.401, 0.6866], ["La", 0.6588, 0.8289, 0.8024], ["La", 0.4433, 0.3448, 0.9411], ["N", 0.6568, 0.3438, 0.5981], ["O", 0.4972, 0.7601, 0.9047], ["O", 0.7474, 0.4179, 0.8508]]}, "definitions": "The barrier for holes is the channel's valence edge less the insulator's, and that for electrons is the insulator's conduction edge less the channel's. By our own rule, the glass's valence edge passes over one filled level for every 20 anions, which in oxides usually puts it 0.2 to 0.7 eV under the highest, and with nitrogen can put it further. Its conduction edge passes over up to as many empty levels that are spread over fewer than ten atoms.", "run_times": ["r²SCAN and HSE06 on the channel's crystal (4 atoms): 11 s on 16 vCPUs (Intel Xeon).", "melt, quench and vibrations of the glass with PET-MAD, 6 runs (92 atoms): 809 to 1,671 s each on 4 vCPUs (AMD EPYC, Intel Xeon).", "r²SCAN relaxation of the glass in the DFT code, 6 runs (92 atoms): 412 to 1,314 s each on 16 vCPUs (AMD EPYC).", "levels of the glass in the DFT code, once with HSE06 and twice with dielectric-dependent PBE0, 6 runs (92 atoms): 327 to 481 s each on 16 vCPUs (AMD EPYC).", "melt and quench of the insulator on the channel with PET-MAD, 10 runs (275 atoms): 1,224 to 1,689 s each on 16 vCPUs (AMD EPYC).", "r²SCAN relaxation of the stack in the DFT code, 10 runs (365 atoms): 726 to 2,485 s each on 16 vCPUs (AMD EPYC, Intel Xeon)."]}